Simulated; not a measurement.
{"formula": "SrPtGeO5", "space_group": "C2/c", "property": "large polarons", "method": {"name": "r²SCAN, by Fröhlich's model and Feynman's solution of it, from the band masses, the Born charges and the vibrations at Γ", "program": "dft", "known_error": "In our tests on six simple semiconductors and halides, the electrons' coupling lay within 20% of the value that follows from measurements in five (listed by Devreese, arXiv:cond-mat/0004497) and was half of it in CuCl (whose measured phonon we took from memory), and holes, edges of d or f bands and compounds of Pb, Bi or Po weren't tested."}, "notes": ["Spin–orbit coupling is left out. Where an edge is made of the levels of Pt, other than s levels, it can change that carrier's mass severalfold, and the other values change with the mass.", "Masses are in electron masses, at the polar phonons' energy from each band edge, and α is the Fröhlich coupling. The model leaves out short-range forces, which can trap a carrier whatever its α.", "Here k is in the reciprocal vectors of the cell that is given."], "caution": "Some of these results are doubtful; see the notes after them.", "structure": {"cell": {"a": 6.787, "b": 9.234, "c": 7.28, "beta": 115.48}, "sites": [["Sr", "4e", 0, 0.3403, 0.25], ["Pt", "4a", 0, 0, 0], ["Ge", "4e", 0, 0.6944, 0.25], ["O", "4e", 0, 0.085, 0.25], ["O", "8f", 0.1033, 0.2029, 0.6077], ["O", "8f", 0.1911, 0.4263, 0.9293]], "relaxed_in": "r²SCAN", "starting_structure": "a calculated one from the Alexandria database"}, "values": {"electron_frohlich_coupling": null, "electron_polaron_binding_meV": null, "electron_polaron_mass_m_e": null, "hole_frohlich_coupling": null, "hole_polaron_binding_meV": null, "hole_polaron_mass_m_e": null, "mean_longitudinal_polar_phonon_meV": null}, "ground_state": {"method": "r²SCAN", "program": "dft", "energy_above_hull_meV_per_atom": 34, "magnetic_order": "none"}, "notes_on_the_results": {"notes": ["A vibration at Γ is imaginary, at 50i cm⁻¹, so the crystal would distort. That vibration's kinetic energy is 61% O, 25% Sr and 14% Ge.", "ε∞ is 5.68. What follows is for the undistorted crystal, and leaves out any vibration that stays imaginary with the long wave's own field. By the others, 1/ε∞ − 1/ε₀, as a mean over directions, is 0.0908. The longitudinal polar modes that screen most lie between 10 and 96 meV. One mean stands for them only roughly. Of all this, only ε∞ counts as a value.", "Electrons, at the zone-boundary point k = (0, 1, 0): the conductivity mass is 0.83, and α uses ⟨√m⟩² = 0.92. Summed over the polar modes, α is 1.81, and with a mean phonon of 40 meV the length √(ħ/2mω) is 10.2 Å. The polaron is bound by 73.4 meV, and its mass is 1.2. By direction and band, the masses run from about 0.56 to 2.7 or more, so one mass stands for them only roughly. None of these numbers for the electrons counts as a value, since the crystal would distort.", "Holes, at a point near k = (0.01, 0.49, 0): the conductivity mass is 1.4, and α uses ⟨√m⟩² = 2.3. Summed over the polar modes, α is 2.54, and with a mean phonon of 45 meV the length √(ħ/2mω) is 6.0 Å. The polaron is bound by 119 meV, and its mass is 3.0. With the band's anisotropy, the coupling is taken to add to the polaron's mass as α = 3.59 would in a round band. By direction and band, the masses run from about 0.67 to 14 or more, so one mass stands for them only roughly. None of these numbers for the holes counts as a value, since the crystal would distort, and since in r²SCAN another valley at a point near k = (0.62, 0, 0), or a flat stretch of the band, lies within 0.05 eV of their edge, and the model leaves that out.", "With so narrow a calculated gap, ε∞ and a light band's mass can be far off, and the polarons' values with them.", "The remaining notes are on the crystal's structure and ground state.", "In our tests on compounds of Rh, Ir, Pd, Pt or Au with oxygen or a halogen, so narrow a gap in r²SCAN was typically 45 to 65% narrower than HSE06's, which may itself be too wide."]}, "run_times": {"this_property": ["r²SCAN DFPT Γ-point phonons, permittivity and Born charges with their ground state (16 atoms, 175 k-points, further k-points of its own for the field's response): 4.5 min on 16 vCPUs (Intel Xeon).", "r²SCAN single point with band energies, 4 runs (16 atoms, 120 k-points): from 7 s (bands at 105 k-points) to 37 s (bands at 393 k-points) on 16 vCPUs, summing to 63 s.", "r²SCAN single point with band energies (16 atoms, 120 k-points, bands at 1 k-point): 28 s on 4 vCPUs (Intel Xeon).", "Together these used 91 vCPU-minutes."]}}